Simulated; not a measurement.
{"series": "Sr through sheets with no defect", "what_changes": "the sheet", "about": "These values are gathered from the members' own records, and the series may have further members that aren't given here. A pair of members is compared in the methods that have both. The methods disagree on it if two put it in opposite orders, each by more than any stated margin, and it's otherwise too close to tell if one is within that margin. Signs are counted likewise. A percentage is null where the mean size is within the margin. Agreement between methods doesn't show that they're right.", "quantities": [{"quantity": "the barrier for one neutral atom to pass through, from where it lands on the upper face (0 where it falls into the opening; a low one can hide a deep trap, as it leaves out the energy to get away), in eV", "methods_and_checks": ["Plane-wave PAW DFT in our DFT code, on a neutral, free-standing sheet. r²SCAN+rVV10 (in TaS₂ and NbS₂, rev-vdW-DF2) relaxed the minima and paths, which the learned potential PET-MAD-S 1.6 proposed, and the other functionals are single points at its structures. The barriers are unchecked, as we found no measured one for a metal's passage through a known opening. Against related measurements, mostly on supported sheets or bulk crystals, r²SCAN+rVV10 missed two of our marks. Taking a top under the free atom's energy plus 0.3 eV as passable, it gave 4 of 5 reported outcomes (3 of them inferred with DFT's help), but not the only one that was blocked, Au at bilayer silica. For K on graphene it gave a binding 46% (0.46 eV) stronger, and a height just over 7% lower, than those on graphite, against marks of 25% and 7%. It met our marks on 6 bond lengths in graphene's holes (1.2% off on average; 4 are EXAFS fits of N-doped carbon powders) and on adatoms' sites and magnetism (5 of 6 right, but not Co's site). The search can miss a lower path or minimum. A second one, with other random starts and twice the effort, moved 5 of 58 random cases' barriers by over 0.1 eV: one down by 0.4 eV (53%), and four up by 8 to 14%. Another learned potential led DFT to a barrier over 0.1 eV lower in 2 of 27 (by 4 to 5%), and to such a deeper minimum in 1 of 28 (by 7% of its binding). Cells about twice as large moved 10 barriers by 0.05 eV on average (1.5% of their mean, but 45% of the smallest), and their binding energies by up to 7%, though the cases that depend most on the k-mesh weren't among them. In 4 cases VASP, on the same structures, differed by up to 0.02 eV in the barrier (at most 8%) and up to 0.13 eV in the binding energy (29% of that one)."], "members": [{"member": "graphene", "note": "In r²SCAN+rVV10 the cell's moment is 2 μB at the upper landing and 0 at the top, so the barrier assumes that the spin changes freely on the way. The finer k-mesh moved r²SCAN+rVV10's binding energy from 1.05 to 1.25 eV, so it probably depends on the cell's size too.", "r²SCAN+rVV10": 13.26, "HSE06+rVV10": 13.82, "rev-vdW-DF2": 12.53, "RPBE": 12.07}, {"member": "hexagonal bilayer SiO₂", "r²SCAN+rVV10": 1.68, "HSE06+rVV10": 1.76, "rev-vdW-DF2": 1.61, "RPBE": 2.05}, {"member": "monolayer 1H-MoSe₂", "note": "In r²SCAN+rVV10 the cell's moment is 2 μB at the upper landing and 0 at the top, so the barrier assumes that the spin changes freely on the way.", "r²SCAN+rVV10": 5.32, "HSE06+rVV10": 4.81, "rev-vdW-DF2": 5.11, "RPBE": 5.5}, {"member": "monolayer 1H-MoS₂", "note": "In r²SCAN+rVV10 the cell's moment is 2 μB at the upper landing and 0 at the top, so the barrier assumes that the spin changes freely on the way.", "r²SCAN+rVV10": 7.85, "HSE06+rVV10": 8.45, "rev-vdW-DF2": 7.44, "RPBE": 6.94}, {"member": "monolayer 1H-MoTe₂", "note": "In r²SCAN+rVV10 the cell's moment is 2 μB at the upper landing and 0 at the top, so the barrier assumes that the spin changes freely on the way.", "r²SCAN+rVV10": 2.94, "HSE06+rVV10": 2.6, "rev-vdW-DF2": 2.98, "RPBE": 3.13}, {"member": "monolayer 1H-NbS₂", "rev-vdW-DF2": 6.13, "r²SCAN+rVV10": 6.53, "RPBE": 6.09}, {"member": "monolayer 1H-TaS₂", "rev-vdW-DF2": 6.52, "r²SCAN+rVV10": 6.8, "RPBE": 6.56}, {"member": "monolayer 1H-WS₂", "note": "In r²SCAN+rVV10 the cell's moment is 2 μB at the upper landing and 0 at the top, so the barrier assumes that the spin changes freely on the way.", "r²SCAN+rVV10": 8.24, "HSE06+rVV10": 8.83, "rev-vdW-DF2": 7.84, "RPBE": 7.47}, {"member": "monolayer 1T-HfSe₂", "note": "The finer k-mesh moved r²SCAN+rVV10's binding energy from 3.73 to 3.46 eV, so it probably depends on the cell's size too. On that mesh the guest leaves a band partly filled, which at this coverage costs an energy that a lone atom wouldn't pay. The finer k-mesh moved r²SCAN+rVV10's barrier from 4.71 to 5.37 eV, so it probably depends on the cell's size too. On that mesh the guest leaves a band partly filled, which at this coverage costs an energy that a lone atom wouldn't pay.", "r²SCAN+rVV10": 5.37, "HSE06+rVV10": 5.35, "rev-vdW-DF2": 4.72, "RPBE": 4.61}, {"member": "monolayer 1T-HfS₂", "note": "In r²SCAN+rVV10 the cell's moment is 2 μB at the upper landing and 0 at the top, so the barrier assumes that the spin changes freely on the way. The finer k-mesh moved r²SCAN+rVV10's barrier from 5.79 to 6.22 eV, so it probably depends on the cell's size too. On that mesh the guest leaves a band partly filled, which at this coverage costs an energy that a lone atom wouldn't pay.", "r²SCAN+rVV10": 6.22, "HSE06+rVV10": 6.19, "rev-vdW-DF2": 5.64, "RPBE": 5.53}, {"member": "monolayer 1T-PtSe₂", "note": "The finer k-mesh moved r²SCAN+rVV10's barrier from 2.72 to 3.01 eV, so it probably depends on the cell's size too.", "r²SCAN+rVV10": 3.01, "HSE06+rVV10": 3.34, "rev-vdW-DF2": 2.47, "RPBE": 2.39}, {"member": "monolayer 1T-PtS₂", "note": "In r²SCAN+rVV10 the cell's moment is 0 μB at the upper landing and 2 at the top, so the barrier assumes that the spin changes freely on the way.", "r²SCAN+rVV10": 3.86, "HSE06+rVV10": 4.21, "rev-vdW-DF2": 3.52, "RPBE": 3.54}, {"member": "monolayer 1T-SnS₂", "note": "A trap lies on the path, out of which the atom has to climb about 2.6 eV in r²SCAN+rVV10, more than the barrier from above. The finer k-mesh moved r²SCAN+rVV10's binding energy from 4.26 to 4.01 eV, so it probably depends on the cell's size too. In the deepest minimum the Sn under the guest has moved 2.6 Å, out of the lower face, and keeps just half of its bonds. The landing is bound only 0.5% less in r²SCAN+rVV10.", "r²SCAN+rVV10": 2.39, "HSE06+rVV10": 2.38, "rev-vdW-DF2": 2.04, "RPBE": 1.65}, {"member": "monolayer 1T-TiS₂", "r²SCAN+rVV10": 5.24, "HSE06+rVV10": 4.92, "rev-vdW-DF2": 4.97, "RPBE": 4.54}, {"member": "monolayer 1T-ZrS₂", "note": "In r²SCAN+rVV10 the cell's moment is 2 μB at the upper landing and 0 at the top, so the barrier assumes that the spin changes freely on the way. The finer k-mesh moved r²SCAN+rVV10's barrier from 5.18 to 5.57 eV, so it probably depends on the cell's size too. On that mesh the guest leaves a band partly filled, which at this coverage costs an energy that a lone atom wouldn't pay.", "r²SCAN+rVV10": 5.57, "HSE06+rVV10": 5.53, "rev-vdW-DF2": 5.07, "RPBE": 4.83}, {"member": "monolayer GaS", "note": "A trap lies on the path, out of which the atom has to climb about 3.3 eV in r²SCAN+rVV10, more than the barrier from above.", "r²SCAN+rVV10": 3.16, "HSE06+rVV10": 3.01, "rev-vdW-DF2": 3.19, "RPBE": 3.54}, {"member": "monolayer GaSe", "r²SCAN+rVV10": 2.11, "HSE06+rVV10": 2.07, "rev-vdW-DF2": 2.02, "RPBE": 2.4}, {"member": "monolayer InSe", "note": "A trap lies on the path, out of which the atom has to climb about 2.1 eV in r²SCAN+rVV10, more than the barrier from above. The finer k-mesh moved r²SCAN+rVV10's binding energy from 2.10 to 1.46 eV, so it probably depends on the cell's size too. On that mesh the guest leaves a band partly filled, which at this coverage costs an energy that a lone atom wouldn't pay. The finer k-mesh moved r²SCAN+rVV10's barrier from 1.26 to 0.85 eV, so it probably depends on the cell's size too. On that mesh the guest leaves a band partly filled, which at this coverage costs an energy that a lone atom wouldn't pay.", "r²SCAN+rVV10": 0.85, "HSE06+rVV10": 0.74, "rev-vdW-DF2": 1.03, "RPBE": 1.29}, {"member": "monolayer h-BN", "r²SCAN+rVV10": 9.02, "HSE06+rVV10": 9.73, "rev-vdW-DF2": 9.15, "RPBE": 8.75}], "agreement": {"margin": 0.1, "all methods": {"on_each_member's_sign": {"agree": 19, "disagree": 0}, "on_each_pair's_order": {"agree": 159, "disagree": 8, "too_close_to_tell": 4}}, "rev-vdW-DF2 against r²SCAN+rVV10": {"on_each_member's_sign": {"agree": 19, "disagree": 0}, "on_each_pair's_order": {"agree": 164, "disagree": 1, "too_close_to_tell": 6}, "mean_difference": -0.286, "mean_absolute_difference_as_percent_of_the_mean_size": 6.2, "mean_absolute_difference_in_changes_between_members_as_percent_of_their_mean_size": 9.1}, "RPBE against r²SCAN+rVV10": {"on_each_member's_sign": {"agree": 19, "disagree": 0}, "on_each_pair's_order": {"agree": 161, "disagree": 3, "too_close_to_tell": 7}, "mean_difference": -0.344, "mean_absolute_difference_as_percent_of_the_mean_size": 10.3, "mean_absolute_difference_in_changes_between_members_as_percent_of_their_mean_size": 17.2}, "HSE06+rVV10 against r²SCAN+rVV10": {"on_each_member's_sign": {"agree": 17, "disagree": 0}, "on_each_pair's_order": {"agree": 132, "disagree": 1, "too_close_to_tell": 3}, "mean_difference": 0.0971, "mean_absolute_difference_as_percent_of_the_mean_size": 5.6, "mean_absolute_difference_in_changes_between_members_as_percent_of_their_mean_size": 11.8}}}, {"quantity": "the atom's binding energy in the deepest minimum that was found at the opening with the sheet's atoms in their places, from the free atom (positive where it binds), in eV", "methods_and_checks": ["Plane-wave PAW DFT in our DFT code, on a neutral, free-standing sheet. r²SCAN+rVV10 (in TaS₂ and NbS₂, rev-vdW-DF2) relaxed the minima and paths, which the learned potential PET-MAD-S 1.6 proposed, and the other functionals are single points at its structures. The barriers are unchecked, as we found no measured one for a metal's passage through a known opening. Against related measurements, mostly on supported sheets or bulk crystals, r²SCAN+rVV10 missed two of our marks. Taking a top under the free atom's energy plus 0.3 eV as passable, it gave 4 of 5 reported outcomes (3 of them inferred with DFT's help), but not the only one that was blocked, Au at bilayer silica. For K on graphene it gave a binding 46% (0.46 eV) stronger, and a height just over 7% lower, than those on graphite, against marks of 25% and 7%. It met our marks on 6 bond lengths in graphene's holes (1.2% off on average; 4 are EXAFS fits of N-doped carbon powders) and on adatoms' sites and magnetism (5 of 6 right, but not Co's site). The search can miss a lower path or minimum. A second one, with other random starts and twice the effort, moved 5 of 58 random cases' barriers by over 0.1 eV: one down by 0.4 eV (53%), and four up by 8 to 14%. Another learned potential led DFT to a barrier over 0.1 eV lower in 2 of 27 (by 4 to 5%), and to such a deeper minimum in 1 of 28 (by 7% of its binding). Cells about twice as large moved 10 barriers by 0.05 eV on average (1.5% of their mean, but 45% of the smallest), and their binding energies by up to 7%, though the cases that depend most on the k-mesh weren't among them. In 4 cases VASP, on the same structures, differed by up to 0.02 eV in the barrier (at most 8%) and up to 0.13 eV in the binding energy (29% of that one)."], "members": [{"member": "graphene", "note": "The finer k-mesh moved r²SCAN+rVV10's binding energy from 1.05 to 1.25 eV, so it probably depends on the cell's size too.", "r²SCAN+rVV10": 1.25, "HSE06+rVV10": 1.01, "rev-vdW-DF2": 0.93, "RPBE": 0.36}, {"member": "hexagonal bilayer SiO₂", "r²SCAN+rVV10": 0.46, "HSE06+rVV10": 0.11, "rev-vdW-DF2": 0.45, "RPBE": -0.57}, {"member": "monolayer 1H-MoSe₂", "r²SCAN+rVV10": 1.46, "HSE06+rVV10": 1.31, "rev-vdW-DF2": 1.0, "RPBE": 0.41}, {"member": "monolayer 1H-MoS₂", "r²SCAN+rVV10": 1.76, "HSE06+rVV10": 1.58, "rev-vdW-DF2": 1.3, "RPBE": 0.7}, {"member": "monolayer 1H-MoTe₂", "r²SCAN+rVV10": 1.42, "HSE06+rVV10": 1.49, "rev-vdW-DF2": 0.93, "RPBE": 0.42}, {"member": "monolayer 1H-NbS₂", "rev-vdW-DF2": 5.11, "r²SCAN+rVV10": 5.32, "RPBE": 4.47}, {"member": "monolayer 1H-TaS₂", "rev-vdW-DF2": 4.74, "r²SCAN+rVV10": 5.0, "RPBE": 4.11}, {"member": "monolayer 1H-WS₂", "r²SCAN+rVV10": 1.25, "HSE06+rVV10": 1.04, "rev-vdW-DF2": 0.85, "RPBE": 0.23}, {"member": "monolayer 1T-HfSe₂", "note": "The finer k-mesh moved r²SCAN+rVV10's binding energy from 3.73 to 3.46 eV, so it probably depends on the cell's size too. On that mesh the guest leaves a band partly filled, which at this coverage costs an energy that a lone atom wouldn't pay. The finer k-mesh moved r²SCAN+rVV10's barrier from 4.71 to 5.37 eV, so it probably depends on the cell's size too. On that mesh the guest leaves a band partly filled, which at this coverage costs an energy that a lone atom wouldn't pay.", "r²SCAN+rVV10": 3.46, "HSE06+rVV10": 3.17, "rev-vdW-DF2": 3.15, "RPBE": 2.68}, {"member": "monolayer 1T-HfS₂", "note": "The finer k-mesh moved r²SCAN+rVV10's barrier from 5.79 to 6.22 eV, so it probably depends on the cell's size too. On that mesh the guest leaves a band partly filled, which at this coverage costs an energy that a lone atom wouldn't pay.", "r²SCAN+rVV10": 3.67, "HSE06+rVV10": 3.33, "rev-vdW-DF2": 3.39, "RPBE": 2.9}, {"member": "monolayer 1T-PtSe₂", "note": "The finer k-mesh moved r²SCAN+rVV10's barrier from 2.72 to 3.01 eV, so it probably depends on the cell's size too.", "r²SCAN+rVV10": 2.78, "HSE06+rVV10": 2.67, "rev-vdW-DF2": 2.24, "RPBE": 1.71}, {"member": "monolayer 1T-PtS₂", "r²SCAN+rVV10": 3.2, "HSE06+rVV10": 3.07, "rev-vdW-DF2": 2.65, "RPBE": 2.11}, {"member": "monolayer 1T-SnS₂", "note": "In r²SCAN+rVV10 a minimum with an atom of the sheet out of its place lies 0.33 eV deeper. In its deepest minimum the guest has opened a bond of the sheet, and pushed one Sn 2.6 Å from its site. That minimum still counts, as each atom keeps at least half of its bonds. The finer k-mesh moved r²SCAN+rVV10's binding energy from 4.26 to 4.01 eV, so it probably depends on the cell's size too. In the deepest minimum the Sn under the guest has moved 2.6 Å, out of the lower face, and keeps just half of its bonds. The landing is bound only 0.5% less in r²SCAN+rVV10.", "r²SCAN+rVV10": 4.01, "HSE06+rVV10": 3.75, "rev-vdW-DF2": 3.67, "RPBE": 3.32}, {"member": "monolayer 1T-TiS₂", "r²SCAN+rVV10": 4.99, "HSE06+rVV10": 4.42, "rev-vdW-DF2": 4.51, "RPBE": 4.03}, {"member": "monolayer 1T-ZrS₂", "note": "The finer k-mesh moved r²SCAN+rVV10's barrier from 5.18 to 5.57 eV, so it probably depends on the cell's size too. On that mesh the guest leaves a band partly filled, which at this coverage costs an energy that a lone atom wouldn't pay.", "r²SCAN+rVV10": 4.14, "HSE06+rVV10": 3.74, "rev-vdW-DF2": 3.79, "RPBE": 3.36}, {"member": "monolayer GaS", "r²SCAN+rVV10": 1.84, "HSE06+rVV10": 1.61, "rev-vdW-DF2": 1.51, "RPBE": 1.03}, {"member": "monolayer GaSe", "r²SCAN+rVV10": 1.74, "HSE06+rVV10": 1.55, "rev-vdW-DF2": 1.44, "RPBE": 0.95}, {"member": "monolayer InSe", "note": "In r²SCAN+rVV10 a minimum with an atom of the sheet out of its place lies 0.83 eV deeper. The finer k-mesh moved r²SCAN+rVV10's binding energy from 2.10 to 1.46 eV, so it probably depends on the cell's size too. On that mesh the guest leaves a band partly filled, which at this coverage costs an energy that a lone atom wouldn't pay. The finer k-mesh moved r²SCAN+rVV10's barrier from 1.26 to 0.85 eV, so it probably depends on the cell's size too. On that mesh the guest leaves a band partly filled, which at this coverage costs an energy that a lone atom wouldn't pay.", "r²SCAN+rVV10": 1.46, "HSE06+rVV10": 1.25, "rev-vdW-DF2": 1.62, "RPBE": 0.91}, {"member": "monolayer h-BN", "r²SCAN+rVV10": 0.22, "HSE06+rVV10": 0.24, "rev-vdW-DF2": 0.22, "RPBE": -0.13}], "agreement": {"margin": 0.1, "all methods": {"on_each_member's_sign": {"agree": 17}, "on_each_pair's_order": {"agree": 152, "disagree": 5, "too_close_to_tell": 14}}, "rev-vdW-DF2 against r²SCAN+rVV10": {"on_each_member's_sign": {"agree": 19, "disagree": 0}, "on_each_pair's_order": {"agree": 157, "disagree": 3, "too_close_to_tell": 11}, "mean_difference": -0.312, "mean_absolute_difference_as_percent_of_the_mean_size": 12.6, "mean_absolute_difference_in_changes_between_members_as_percent_of_their_mean_size": 11.3}, "RPBE against r²SCAN+rVV10": {"on_each_member's_sign": {"agree": 17}, "on_each_pair's_order": {"agree": 157, "too_close_to_tell": 12}, "mean_difference": -0.865, "mean_absolute_difference_as_percent_of_the_mean_size": 33.2, "mean_absolute_difference_in_changes_between_members_as_percent_of_their_mean_size": 11.6}, "HSE06+rVV10 against r²SCAN+rVV10": {"on_each_member's_sign": {"agree": 17, "disagree": 0}, "on_each_pair's_order": {"agree": 124, "disagree": 1, "too_close_to_tell": 11}, "mean_difference": -0.222, "mean_absolute_difference_as_percent_of_the_mean_size": 10.1, "mean_absolute_difference_in_changes_between_members_as_percent_of_their_mean_size": 10.6}}}]}